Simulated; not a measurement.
{"formula": "C12H15ClN4O3", "space_group": "P-1", "property": "band gap", "method": {"name": "HSE06, without phonons or spin–orbit coupling, but for the values that name the coupling", "program": "dft", "known_error": ""}, "notes": ["Coordinates of k are in the reciprocal axes of the conventional cell."], "values": {"band_gap_eV": 2.65, "gap_type": "direct", "valence_top_at": "zone-boundary point k = (0, 0.5, 0)", "conduction_bottom_at": "zone-boundary point k = (0, 0.5, 0)", "least_direct_gap_eV": 2.65, "band_gap_with_spin_orbit_eV": 2.65}, "structure": {"cell": {"a": 6.461, "b": 8.145, "c": 12.854, "alpha": 93.67, "beta": 91.39, "gamma": 106}, "sites": [["C", "2i", 0.0753, 0.2395, 0.0417], ["C", "2i", 0.1736, 0.3031, 0.745], ["C", "2i", 0.1796, 0.2956, 0.6372], ["C", "2i", 0.2143, 0.4607, 0.8038], ["C", "2i", 0.2298, 0.4513, 0.5877], ["C", "2i", 0.26, 0.6126, 0.7561], ["C", "2i", 0.2691, 0.6105, 0.6468], ["C", "2i", 0.2788, 0.5906, 0.4289], ["C", "2i", 0.2841, 0.5692, 0.3171], ["C", "2i", 0.3167, 0.7514, 0.4851], ["C", "2i", 0.3127, 0.7605, 0.5916], ["C", "2i", 0.4006, 0.8157, 0.1016], ["H", "2i", 0.0539, 0.0521, 0.6111], ["H", "2i", 0.0561, 0.7008, 0.956], ["H", "2i", 0.0581, 0.1525, 0.1044], ["H", "2i", 0.0645, 0.1665, 0.9662], ["H", "2i", 0.1356, 0.1836, 0.7827], ["H", "2i", 0.2058, 0.33, 0.4389], ["H", "2i", 0.2115, 0.4624, 0.8882], ["H", "2i", 0.2537, 0.4398, 0.2802], ["H", "2i", 0.2876, 0.7343, 0.8009], ["H", "2i", 0.3169, 0.5576, 0.1259], ["H", "2i", 0.3457, 0.8643, 0.4416], ["H", "2i", 0.3408, 0.8833, 0.6355], ["H", "2i", 0.3914, 0.3262, 0.0325], ["H", "2i", 0.3482, 0.9927, 0.2121], ["H", "2i", 0.4565, 0.0668, 0.0934], ["O", "2i", 0.143, 0.1515, 0.5751], ["O", "2i", 0.2726, 0.3722, 0.0545], ["O", "2i", 0.4403, 0.7842, 0.0089], ["N", "2i", 0.2367, 0.4482, 0.4814], ["N", "2i", 0.3286, 0.7049, 0.2655], ["N", "2i", 0.3388, 0.6793, 0.163], ["N", "2i", 0.415, 0.972, 0.1433], ["Cl", "2i", 0.1486, 0.1258, 0.3164]], "relaxed_in": "r²SCAN+rVV10", "starting_structure": "a measured one from the Crystallography Open Database"}, "ground_state": {"method": "r²SCAN+rVV10", "program": "dft", "energy_above_hull_meV_per_atom": 206, "band_gap_eV": 1.98, "magnetic_order": "none"}, "notes_on_the_results": {"notes": ["The conduction bands are as low at the zone-boundary point k = (0, 0, 0.5), to within 0.01 eV.", "Spin–orbit coupling doesn't change the gap in r²SCAN on this structure, and so is taken not to change HSE06's."]}, "run_times": {"this_property": ["HSE06 single point with band energies (70 atoms, 18 k-points, bands at 7 k-points): 69 s on 32 vCPUs (Intel Xeon).", "r²SCAN single point, 2 runs (70 atoms): 12 s (18 k-points) and 43 s (72 k-points) on 16 vCPUs (Intel Xeon).", "r²SCAN single point with band energies, 2 runs (70 atoms, 18 k-points): 15 s (bands at 46 k-points) and 64 s (bands at 88 k-points) on 16 vCPUs.", "r²SCAN+SOC single point with band energies (70 atoms, 18 k-points, with a search for the band edges over many further k-points): 20 s on 16 vCPUs (AMD EPYC).", "Together these used 78 vCPU-minutes.", "Of these, the runs added for a study of the band edges with spin–orbit coupling (methods run: r²SCAN, r²SCAN+SOC) used 41 vCPU-minutes.", "A calculation may also rest on runs that weren't added for it."]}}